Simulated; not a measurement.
{"formula": "W5RuIr4", "space_group": "P4/mmm", "property": "optical response and colour of a metal", "method": {"name": "r²SCAN", "program": "dft", "known_error": "In our tests on 21 metals, its reflectance near 633 nm missed the measured one by 4 percentage points in the median, but by 19 to 28 in copper, TiN and AuAl₂, and in an earlier test by 38 in VN."}, "notes": ["The spectrum is that of independent particles, without local fields or spin–orbit coupling. The free electrons' damping isn't calculated, but taken as 0.1 eV. The transitions between bands are smeared by 0.1 eV, and their lifetimes, which would smooth peaks and dips, are left out.", "A reflectance is a flat surface's at normal incidence, and the colour is that of its mirror reflection in daylight. They and ε are means over polarisations. The film is free-standing and has that mean ε, and the sunlight is AM1.5G. The sphere is far smaller than the wavelength, and a value for a range is a mean over photon energy. The dip is the lowest clear local minimum from 390 to 750 nm, and its place is only rough.", "The lowest plasmon is taken as the first energy at which ε₁ rises through zero with an ε₂ under 2, or under 5 if that zero is sharp. The strongest peak of energy loss can lie far higher. Over 8 eV ε₁ often grazes zero, so the plasmon can be many eV wide, and another zero could have counted. Its energy hasn't been tested against measurement."], "values": {"unscreened_plasma_energy_of_free_electrons_eV": 6.88, "least_unscreened_plasma_energy_over_polarisations_eV": 4.97, "polarisation_of_plasmon_and_onset": "across c", "lowest_plasmon_eV": 14.49, "interband_onset_eV": null, "reflectance_percent": {"450 nm": 61, "550 nm": 56, "633 nm": 57, "650 nm": 57}, "permittivity_at_633_nm": {"ε1": 3.9, "ε2": 28}, "dip_in_reflectance": {"wavelength_nm": 580, "reflectance_percent": 56}, "interband_ε2": {"0.5 eV": 45, "0.75 eV": 21, "1 eV": 21, "1.25 eV": 27, "1.5 eV": 30, "2 eV": 27, "3 eV": 23, "5 eV": 15}, "colour_CIELAB": {"L*": 80, "a*": 0, "b*": -3, "C*": 3}, "sunlight_absorbed_by_an_opaque_piece_percent": 37, "daylight_through_a_10_nm_film_percent": 14, "width_of_hyperbolic_range_eV": 0.0, "absorption_of_a_small_sphere_in_water_um2_per_um3": {"400 to 700 nm": 8.8, "700 to 1350 nm": 4.5}, "mean_interband_ε2_from_800_to_2500_nm": 26}, "structure": {"cell": {"a": 2.762, "c": 19.467}, "sites": [["W", "1a", 0, 0, 0], ["W", "2g", 0, 0, 0.2007], ["W", "2g", 0, 0, 0.4017], ["Ru", "1d", 0.5, 0.5, 0.5], ["Ir", "2h", 0.5, 0.5, 0.1003], ["Ir", "2h", 0.5, 0.5, 0.3001]], "relaxed_in": "r²SCAN", "starting_structure": "a calculated one from the Alexandria database"}, "ground_state": {"method": "r²SCAN", "program": "dft", "energy_above_hull_meV_per_atom": 44, "magnetic_order": "none"}, "notes_on_the_results": {"notes": ["The free electrons' plasma energy is 6.88 eV (7.7 across c and 5.0 along c). The plasmon is given for light polarised across c, where the crystal conducts best. That polarisation's ε₁ first rises through zero at 1.38 eV, but with an ε₂ of 33 that is too damped to count as a plasmon. The lowest zero that is sharp, or has little loss, is the plasmon at 14.49 eV.", "Up to 8 eV, the mean ε₂ of the transitions between bands has a local peak of 34 at 2.5 eV. For light polarised across c, the ε₂ of the transitions between bands is already over 1 at 0.3 eV, the lowest energy that is looked at, so no onset is given. A clear window, in which it stays under 1 just above the plasmon, is looked for only where the plasmon lies under 5 eV.", "At 633 nm, depending on the polarisation, it reflects 60% across c and 51% along c, a contrast of 9 points.", "The absorption of a small sphere of it in water has no strong, clear peak between 0.5 and 5 eV, but rises to 35 μm² per μm³ by 5 eV. The sphere's plasmon needs ε₁ near −3.5 and a small ε₂.", "From 2.55 eV to 3.32 eV, ε₁ is negative for one polarisation and positive for another, and that is the widest of several such stretches. But to count as hyperbolic it has to be larger in size than ε₂ in both, and no such range is 0.05 eV wide. Within that stretch it comes nearest at 3.04 eV, where ε is −2.6 + 23i across c and 2.5 + 22i along c."]}, "run_times": {"this_property": ["r²SCAN single point with independent-particle optics (10 atoms, 484 k-points, 242-point k-mesh for the optics, 176 bands, k·p interpolation between the k-points): 2.6 min on 4 vCPUs (Intel Xeon)."]}}